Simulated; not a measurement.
{"formula": "Zr5Te4", "space_group": "I4/m", "property": "dilute substitutional solute", "of": {"solute": "Al"}, "method": {"name": "r²SCAN supercell, relaxed in a fixed cell and corrected for its strain", "program": "dft", "known_error": "In pure non-magnetic metals, plain r²SCAN missed 22 measured heats of solution by 0.13 eV on average and up to 0.5, 32 changes of volume by 0.6 Å³ and up to 3.8, with transition metals' the worst, and 18 bindings with a vacancy by 0.07 eV and up to 0.2, and all three heats at saturation were 0.3 to 0.7 eV too high; no compound was checked."}, "notes": ["One atom of Al took the place of one of Te or Zr in a supercell of 54 atoms that repeats every 10.9 Å, and the atoms were relaxed in the fixed cell. Each of three unlike sites was calculated.", "An element's sites are numbered in the order in which the structure lists them.", "The values leave out spin–orbit coupling."], "structure": {"cell": {"a": 10.862, "c": 3.882}, "sites": [["Zr", "2a", 0, 0, 0], ["Zr", "8h", 0.3091, 0.3691, 0], ["Te", "8h", 0.0529, 0.2794, 0]], "relaxed_in": "r²SCAN", "starting_structure": "a measured one from the Crystallography Open Database"}, "values": {"replaces": "Te", "heat_of_solution_from_its_element_eV": 0.66, "chemical_potential_of_the_replaced_atom_for_that_heat_from_its_element_eV": -2.06, "replaces_at_saturation": "Zr", "site_at_saturation": ["Zr", "2a", 0, 0, 0], "heat_of_solution_at_saturation_eV": 1.72, "change_of_volume_Å3_per_solute_atom": -1.3}, "ground_state": {"method": "r²SCAN", "program": "dft", "energy_above_hull_meV_per_atom": 0, "magnetic_order": "none"}, "notes_on_the_results": {"notes": ["Its heat of solution on Te is 0.66 eV, counted from fcc Al (space group Fm-3m). That is for the growth of the host that favours the solute most, with a chemical potential, counted from the element at 0 K, of −2.06 eV for Te, in equilibrium with solid Zr₂Te from the Materials Project. The heat would be 0.88 eV on Zr1 and 1.69 eV on Zr2, in the growth that favours each. So those differences needn't be site preferences. The Al prefers the site of Te to that of Zr1 by 0.47 eV where the host is grown poorest in Te, and the site of Zr1 to that of Te by 0.10 eV where it is poorest in Zr. At saturation the heat on Zr1 is 1.72 eV, with chemical potentials, counted from the elements at 0 K, of −0.85 eV for Al and −0.33 eV for Zr, in equilibrium with solid ZrTe from the Materials Project and solid Zr₅Al₂Te₂ (structure by analogy). That heat depends on how stable solid Zr₅Al₂Te₂ really is, for which only a predicted structure was used. The higher the heat at saturation, the less dissolves.", "With the Al on Te, relaxing moves the nearest atoms: 6 Zr by 0.02 Å inwards on average. The Al ends 0.16 Å off the site, and as nearest neighbours has 6 Zr at 2.79 to 2.95 Å. By the cell's stress and the host's bulk modulus, each atom of Al would shrink the crystal by 1.3 Å³, or 5% of a mean atom's volume. This state has no moments, and no run started with one on the solute.", "On Zr1 the Al would change the volume by −7.1 Å³, and has 8 Zr at 3.06 Å and 4 Te at 3.30 Å. On Zr2 it would change the volume by −1.3 Å³, and has 5 Te at 2.82 to 3.34 Å and 5 Zr at 3.01 to 3.29 Å.", "No site between the atoms was calculated. Each cell was relaxed again after the Al had been pushed 0.3 Å off its place, so that no symmetry could hold it. That gained no more than 0.02 eV. A lower form may still have been missed. Zero-point motion and the entropy of vibrations are left out."]}, "run_times": {"this_property": ["Choice of a supercell: 2 s on 16 vCPUs (AMD EPYC).", "r²SCAN single point (9 atoms, 648 k-points): 60 s on 4 vCPUs (AMD EPYC 7R43).", "r²SCAN single point, 8 runs: from 9 s (9 atoms, 648 k-points) to 3.1 min (54 atoms, 108 k-points) on 16 vCPUs (AMD EPYC), summing to 14 min.", "r²SCAN relaxation in a fixed cell, 9 runs (54 atoms, 3×3×3 k-mesh): from 31 s (4 steps) to 2.9 min (7 steps) on 16 vCPUs (AMD EPYC), summing to 16 min.", "Together these used 7.9 vCPU-hours.", "Its runs, timed or not, include those on the perfect crystal, but not any shared ones behind its elements' energies and its competing phases."]}}